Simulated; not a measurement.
{"formula": "MnSc2S4", "space_group": "Fd-3m", "property": "altermagnetism and spin splitting", "method": {"name": "r²SCAN", "program": "dft", "known_error": "Its classing of a given order agreed with a second analysis for all 137 antiferromagnets in our tests, so it is as sure as the calculated order and structure."}, "notes": ["These values belong to the calculated collinear order, which may well not be the real one, and another order would have others.", "In the calculated order, spins are opposed in half of the Mn–Mn pairs at 4.59 Å. The real crystal's pattern can be another.", "The remaining notes are on the crystal's structure and ground state.", "r²SCAN can choose the wrong magnetic order, or give one to a crystal that really has none."], "caution": "The crystal's structure or ground state is in some doubt; see the notes after the results.", "structure": {"origin_choice": 2, "cell": {"a": 10.605}, "sites": [["Mn", "8a", 0.125, 0.125, 0.125], ["Sc", "16d", 0.5, 0.5, 0.5], ["S", "32e", 0.2566, 0.2566, 0.2566]], "relaxed_in": "r²SCAN", "starting_structure": "a measured one from the Crystallography Open Database"}, "values": {"is_altermagnet": false, "largest_spin_moment_within_a_sphere_μB": 4.22}, "measured": ["Measured: ordered moment 5.27 μB (cubic spinel, single crystal, for Mn, 1.38 K, single-crystal neutron diffraction refinement)."], "ground_state": {"method": "r²SCAN", "program": "dft", "energy_above_hull_meV_per_atom": 0, "magnetic_order": "antiferromagnetic"}, "notes_on_the_results": {"notes": ["It isn't an altermagnet, since a translation takes one spin's atoms to the other's, which makes the two spins' bands the same at every k-point. None of the orders that were searched is one.", "The remaining notes are on the crystal's structure and ground state.", "Without a U, the gap in r²SCAN of a compound with moments on an open d shell can be several times too narrow."]}}